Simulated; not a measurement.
{"formula": "Sc2Ni2Zn", "space_group": "P4/mbm", "property": "optical response and colour of a metal", "method": {"name": "r²SCAN", "program": "dft", "known_error": "In our tests on 21 metals, its reflectance near 633 nm missed the measured one by 4 percentage points in the median, but by 19 to 28 in copper, TiN and AuAl₂, and in an earlier test by 38 in VN."}, "notes": ["The spectrum is that of independent particles, without local fields or spin–orbit coupling. The free electrons' damping isn't calculated, but taken as 0.1 eV. The transitions between bands are smeared by 0.1 eV, and their lifetimes, which would smooth peaks and dips, are left out.", "A reflectance is a flat surface's at normal incidence, and the colour is that of its mirror reflection in daylight. They and ε are means over polarisations. The film is free-standing and has that mean ε, and the sunlight is AM1.5G. The sphere is far smaller than the wavelength, and a value for a range is a mean over photon energy. The dip is the lowest clear local minimum from 390 to 750 nm, and its place is only rough.", "The lowest plasmon is taken as the first energy at which ε₁ rises through zero with an ε₂ under 2, or under 5 if that zero is sharp. The strongest peak of energy loss can lie far higher. Over 8 eV ε₁ often grazes zero, so the plasmon can be many eV wide, and another zero could have counted. Its energy hasn't been tested against measurement."], "structure": {"cell": {"a": 6.791, "c": 3.423}, "sites": [["Sc", "4g", 0.1757, 0.6757, 0], ["Ni", "4h", 0.3745, 0.8745, 0.5], ["Zn", "2b", 0, 0, 0.5]], "relaxed_in": "r²SCAN", "starting_structure": "a calculated one from the Alexandria database"}, "values": {"unscreened_plasma_energy_of_free_electrons_eV": 3.99, "least_unscreened_plasma_energy_over_polarisations_eV": 3.75, "polarisation_of_plasmon_and_onset": "none, as they are those of the mean ε", "lowest_plasmon_eV": 13.38, "interband_onset_eV": null, "reflectance_percent": {"450 nm": 55, "550 nm": 58, "633 nm": 63, "650 nm": 64}, "permittivity_at_633_nm": {"ε1": -8.9, "ε2": 18}, "dip_in_reflectance": {"wavelength_nm": 480, "reflectance_percent": 54}, "interband_ε2": {"0.5 eV": 118, "0.75 eV": 49, "1 eV": 38, "1.25 eV": 32, "1.5 eV": 27, "2 eV": 17, "3 eV": 13, "5 eV": 6.8}, "plasmonic_quality_−ε1/ε2_at_633_nm": 0.5, "colour_CIELAB": {"L*": 81, "a*": 3, "b*": 3, "C*": 4}, "sunlight_absorbed_by_an_opaque_piece_percent": 35, "daylight_through_a_10_nm_film_percent": 27, "width_of_hyperbolic_range_eV": 0.0, "absorption_of_a_small_sphere_in_water_um2_per_um3": {"400 to 700 nm": 17, "700 to 1350 nm": 4.5}, "mean_interband_ε2_from_800_to_2500_nm": 45}, "ground_state": {"method": "r²SCAN", "program": "dft", "energy_above_hull_meV_per_atom": 67, "magnetic_order": "none"}, "notes_on_the_results": {"notes": ["The free electrons' plasma energy is 3.99 eV (4.1 across c and 3.8 along c). With the transitions between bands, the lowest plasmon lies at 13.38 eV, where the mean ε₁ rises through zero and ε₂, with the free electrons' part, is 0.64.", "The mean ε₂ of the transitions between bands is already over 1 at 0.3 eV, the lowest energy that is looked at, so no onset is given. A clear window, in which it stays under 1 just above the plasmon, is looked for only where the plasmon lies under 5 eV.", "At 633 nm, depending on the polarisation, it reflects 64% across c and 62% along c, a contrast of 2 points.", "The absorption of a small sphere of it in water has no strong, clear peak between 0.5 and 5 eV, but rises to 75 μm² per μm³ by 5 eV. The sphere's plasmon needs ε₁ near −3.5 and a small ε₂.", "The remaining notes are on the crystal's structure and ground state.", "The crystal lies 67 meV per atom above another structure of this formula, one from OQMD in space group Immm."]}, "run_times": {"this_property": ["r²SCAN single point with independent-particle optics (10 atoms, 400 k-points, 200-point k-mesh for the optics, 161 bands, k·p interpolation between the k-points): 1.7 min on 4 vCPUs (Intel Xeon)."]}}